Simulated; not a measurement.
{"material": "ZrO2 with Ca on 6.25% of the cation sites and Mo on 6.25% of the cation sites, stress-free", "wanted": "its permittivity, stiffness and piezoelectric constants", "series": ["Fluorite oxides with 2 Ca on cation sites and 2 Mo on cation sites, in a cell of 32 formula units, stress-free: the host changes", "ZrO2 with 2 X on cation sites and 2 Mo on cation sites, in a cell of 32 formula units, stress-free: the element X changes", "ZrO2 with n Ca on cation sites and n Mo on cation sites, in a cell of 32 formula units, stress-free: the number n changes"], "method": "Plane-wave PAW DFT in our DFT code, at 0 K, in a neutral periodic cell of 32 formula units, Zr28Ca2Mo2O64, with a smooth cutoff centred at 570 eV (510 in HSE06). Structures were searched with the learned potential PET-MAD, and relaxed on the forces of r²SCAN+rVV10. The cations are in one fixed quasi-random arrangement. The search for the tetragonal phase leans against forms in which Hf and Zr lose their eighth bond, so such a form can lie lower. The cell's edges are relaxed and its angles held, but for the monoclinic one. Values in r²SCAN, PBEsol, LDA and HSE06 are each relaxed again in that functional, on its own lattice. Gaps are between the last filled and the first empty level on four k-points that include Γ, after a search for lower electronic states. Optical permittivities and Born charges are by perturbation theory, on k-points that our DFT code refines. The ions' harmonic response, the stiffness and the Berry phases are by finite differences on the k-point (¼, ¼, ¼), and in HSE06 on those four points.", "definitions": "Permittivities are relative and at fixed strain, stiffnesses are at fixed field, and piezoelectric constants are the proper ones. All are those of one domain, with no part from moving walls, hopping defects or a change of phase. Axes 1, 2 and 3 are x, y and z, which lie along or near each cell's a, b and c. In the polar phase a is the long axis, and c points along the polarisation as counted from the fluorite structure. The tetragonal phase has a cell like the fluorite's, and its fourfold axis is that of its largest shift, which is usually a. d33f is along c, with the plane across it clamped. A mean is a third of the trace. The effective polar frequency is that at which one vibration with all the Born charges' strength would give the ions' part of the permittivity. The shifts are means along axis 3, for a field or a strain along it, and linearity is tested only there. Coordinations are Hoppe's effective ones.", "known_errors": ["Mean errors of r²SCAN+rVV10 against measurements at room temperature, with marks that were set beforehand: monoclinic and polar fluorites' static permittivity, 17% on 4 values (mark 25%); bulk yttria-stabilised zirconia's static permittivity, 21% on 4 values (mark 20%) and 44% on 1 change with doping, which misses; doped tetragonal and cubic films' static permittivity, 41% on 6 values (mark 25%), which misses; yttria-stabilised zirconia's optical permittivity, 9% on 1 value (mark 10%).", "For HfO2 and its alloys alone, the sizes were off by these amounts: static permittivity −31 to +145% (8 values).", "For ZrO2 and its alloys alone, the sizes were off by these amounts: static permittivity −11 to +27% (6 values); optical permittivity +9% (1 value).", "Laboratories differ by up to about half on these permittivities. Stiffnesses, piezoelectric constants, strained films and uncompensated vacancies weren't checked against measurements.", "Against denser k-meshes, in one or two doped cells, the semilocal permittivities, stiffnesses and e33 moved by 0.2% at most, and the shears' e by under 2%, but the one k-point splits tetragonal HfO2's two equal principal values by up to 6%.", "In 16 polar cells VASP, along our DFT code's patterns of shifts, differed on average by 2.9% in the ions' part of ε33, 3.7% in e33 and 0.6% in C33.", "In 3 doped hafnias, the standard deviation between two or three quasi-random arrangements was 0 to 2% in the monoclinic phase's mean static permittivity, 1 to 5% in the polar one's, 18 to 39% in the tetragonal one's and 7 to 43% in e33.", "In 5 doped zirconias, the standard deviation between two or three quasi-random arrangements was 0 to 1% in the monoclinic phase's mean static permittivity, 1 to 10% in the polar one's, 2 to 7% in the tetragonal one's and 3 to 32% in e33."], "doubts": ["Some of these results are doubtful; see the notes after them."], "phases": {"polar orthorhombic (Pca2₁)": {"mean_static_permittivity": {"r²SCAN+rVV10": 28.2, "r²SCAN": 30.1, "PBEsol": 29.5, "LDA": 26.9, "HSE06": 29.9}, "static_permittivity_11_22_33": {"r²SCAN+rVV10": [22.6, 29.8, 32.1], "r²SCAN": [22.8, 31.9, 35.5], "PBEsol": [24.2, 32.0, 32.3], "LDA": [22.7, 29.0, 29.0], "HSE06": [21.7, 30.7, 37.2]}, "mean_optical_permittivity": {"r²SCAN+rVV10": 5.2, "r²SCAN": 5.15, "PBEsol": 5.69, "LDA": 5.7, "HSE06": 4.71}, "e33_C_per_m2": {"r²SCAN+rVV10": -2.11, "r²SCAN": -2.3, "PBEsol": -1.89, "LDA": -1.97, "HSE06": -2.25}, "e31_C_per_m2": {"r²SCAN+rVV10": -2.57, "r²SCAN": -3.48, "PBEsol": -2.3, "LDA": -1.58, "HSE06": -3.4}, "e32_C_per_m2": {"r²SCAN+rVV10": -2.33, "r²SCAN": -2.71, "PBEsol": -2.09, "LDA": -1.83, "HSE06": -2.75}, "e15_C_per_m2": {"r²SCAN+rVV10": -0.31, "r²SCAN": -0.42, "PBEsol": -0.3, "LDA": -0.18, "HSE06": -0.47}, "e24_C_per_m2": {"r²SCAN+rVV10": 0.84, "r²SCAN": 0.78, "PBEsol": 0.86, "LDA": 0.87, "HSE06": 0.61}, "d33_pm_per_V": {"r²SCAN+rVV10": -3.5, "r²SCAN": -3.5, "PBEsol": -3.1, "LDA": -4.1, "HSE06": -3.4}, "d31_pm_per_V": {"r²SCAN+rVV10": -6.0, "r²SCAN": -12.0, "PBEsol": -5.3, "LDA": -1.9, "HSE06": -13.3}, "d32_pm_per_V": {"r²SCAN+rVV10": -3.6, "r²SCAN": -4.0, "PBEsol": -3.3, "LDA": -2.9, "HSE06": -4.4}, "d15_pm_per_V": {"r²SCAN+rVV10": -4.1, "r²SCAN": -6.7, "PBEsol": -4.2, "LDA": -2.2, "HSE06": -9.3}, "d24_pm_per_V": {"r²SCAN+rVV10": 10.6, "r²SCAN": 10.2, "PBEsol": 11.7, "LDA": 11.0, "HSE06": 8.7}, "d33f_pm_per_V": {"r²SCAN+rVV10": -6.19, "r²SCAN": -6.85, "PBEsol": -5.7, "LDA": -5.73, "HSE06": -6.48}, "C11_C22_C33_GPa": {"r²SCAN+rVV10": [311, 350, 346], "r²SCAN": [255, 338, 343], "PBEsol": [308, 341, 337], "LDA": [362, 366, 349], "HSE06": [225, 336, 349]}, "C23_C13_C12_GPa": {"r²SCAN+rVV10": [111, 89, 114], "r²SCAN": [103, 65, 86], "PBEsol": [113, 93, 118], "LDA": [125, 117, 147], "HSE06": [101, 52, 72]}, "C44_C55_C66_GPa": {"r²SCAN+rVV10": [79, 76, 111], "r²SCAN": [76, 64, 102], "PBEsol": [74, 72, 106], "LDA": [79, 83, 118], "HSE06": [73, 51, 90]}, "Hill_bulk_and_shear_moduli_GPa": {"r²SCAN+rVV10": [181, 97], "r²SCAN": [157, 91], "PBEsol": [181, 92], "LDA": [206, 100], "HSE06": [145, 83]}, "gap_eV": {"r²SCAN+rVV10": 2.26, "r²SCAN": 2.31, "PBEsol": 1.97, "LDA": 1.95, "HSE06": 3.53}, "lattice_constants_A": {"r²SCAN+rVV10": [5.275, 5.067, 5.093], "r²SCAN": [5.297, 5.081, 5.109], "PBEsol": [5.26, 5.057, 5.082], "LDA": [5.211, 5.02, 5.04], "HSE06": [5.306, 5.07, 5.1]}, "what_explains_them_in_r²SCAN+rVV10": {"volume_per_cation_site_A3": 34.04, "density_g_per_cm3": 5.869, "by_element": {"Ca": {"coordination": 6.7, "bond_A": 2.301, "bader_charge_e": 1.59, "mean_born_charge_e": 2.58, "shift_against_O_pm_per_MV_per_cm": 1.06, "shift_against_O_pm_per_percent_of_strain": -1.89}, "Zr": {"coordination": 6.6, "bond_A": 2.141, "bader_charge_e": 2.69, "mean_born_charge_e": 5.41, "shift_against_O_pm_per_MV_per_cm": 1.12, "shift_against_O_pm_per_percent_of_strain": -1.38}, "Mo": {"coordination": 5.9, "bond_A": 1.953, "bader_charge_e": 2.85, "mean_born_charge_e": 6.41, "shift_against_O_pm_per_MV_per_cm": 1.22, "shift_against_O_pm_per_percent_of_strain": -1.72}, "O": {"coordination": 3.2, "bond_A": 2.124, "bader_charge_e": -1.31, "mean_born_charge_e": -2.65}}, "largest_shear_stress_that_the_held_shape_leaves_GPa": 0.4, "anions'_mean_polar_shift_A": 0.276, "effective_polar_frequency_per_cm": 286, "ions'_part_of_the_permittivity_33": {"linear": 27.0, "between fields of ±1 MV/cm": 27.1}, "with_the_ions_clamped": {"e33_C_per_m2": 0.64, "C33_GPa": 419}, "ions'_part_of_e33_C_per_m2": {"linear": -2.75, "between strains of ±0.5%": -2.75}}}, "tetragonal (P4₂/nmc)": {"mean_static_permittivity": {"r²SCAN+rVV10": 37.1, "r²SCAN": 38.4, "PBEsol": 39.9, "LDA": 38.8, "HSE06": 36.4}, "static_permittivity's_principal_values": {"r²SCAN+rVV10": [22.8, 42.3, 46.2], "r²SCAN": [23.6, 43.8, 47.8], "PBEsol": [25.1, 44.8, 49.9], "LDA": [29.7, 34.7, 51.9], "HSE06": [24.5, 38.7, 45.9]}, "mean_optical_permittivity": {"r²SCAN+rVV10": 5.11, "r²SCAN": 5.07, "PBEsol": 5.59, "LDA": 5.64, "HSE06": 4.7}, "Hill_bulk_and_shear_moduli_GPa": {"r²SCAN+rVV10": [172, 47]}, "gap_eV": {"r²SCAN+rVV10": 2.53, "r²SCAN": 2.59, "PBEsol": 2.23, "LDA": 2.1, "HSE06": 3.83}, "lattice_constants_A": {"r²SCAN+rVV10": [5.199, 5.126, 5.095], "r²SCAN": [5.221, 5.139, 5.108], "PBEsol": [5.178, 5.117, 5.084], "LDA": [5.098, 5.084, 5.038], "HSE06": [5.202, 5.128, 5.095]}, "share_of_Hf_and_Zr_with_eight_bonds_of_those_that_vacancies_allow": {"r²SCAN+rVV10": 0.86, "r²SCAN": 0.79, "PBEsol": 0.79, "LDA": 1.0, "HSE06": 0.71}, "what_explains_them_in_r²SCAN+rVV10": {"volume_per_cation_site_A3": 33.94, "density_g_per_cm3": 5.886, "by_element": {"Ca": {"coordination": 7.7, "bond_A": 2.359, "bader_charge_e": 1.6, "mean_born_charge_e": 2.55, "shift_against_O_pm_per_MV_per_cm": 1.23}, "Zr": {"coordination": 6.6, "bond_A": 2.15, "bader_charge_e": 2.7, "mean_born_charge_e": 5.46, "shift_against_O_pm_per_MV_per_cm": 1.61}, "Mo": {"coordination": 4.1, "bond_A": 1.806, "bader_charge_e": 2.82, "mean_born_charge_e": 5.89, "shift_against_O_pm_per_MV_per_cm": 0.88}, "O": {"coordination": 3.1, "bond_A": 2.112, "bader_charge_e": -1.32, "mean_born_charge_e": -2.65}}, "anions'_mean_tetragonal_shift_along_a_b_c_A": [0.24, 0.12, 0.03], "effective_polar_frequency_per_cm": 241, "ions'_part_of_the_permittivity_33": {"linear": 38.6, "between fields of ±1 MV/cm": 38.7}}}, "monoclinic (P2₁/c)": {"mean_static_permittivity": {"r²SCAN+rVV10": 21.6, "r²SCAN": 22.2, "PBEsol": 22.6, "LDA": 21.1, "HSE06": 21.7}, "static_permittivity's_principal_values": {"r²SCAN+rVV10": [17.3, 23.3, 24.3], "r²SCAN": [17.7, 23.8, 25.2], "PBEsol": [18.2, 24.1, 25.6], "LDA": [17.0, 22.3, 23.9], "HSE06": [17.1, 22.6, 25.4]}, "mean_optical_permittivity": {"r²SCAN+rVV10": 5.07, "r²SCAN": 5.01, "PBEsol": 5.51, "LDA": 5.53, "HSE06": 4.6}, "Hill_bulk_and_shear_moduli_GPa": {"r²SCAN+rVV10": [149, 85]}, "gap_eV": {"r²SCAN+rVV10": 2.19, "r²SCAN": 2.18, "PBEsol": 1.89, "LDA": 1.91, "HSE06": 3.35}, "lattice_constants_A": {"r²SCAN+rVV10": [5.278, 5.126, 5.239], "r²SCAN": [5.335, 5.155, 5.228], "PBEsol": [5.29, 5.129, 5.216], "LDA": [5.226, 5.084, 5.187], "HSE06": [5.341, 5.153, 5.194]}, "what_explains_them_in_r²SCAN+rVV10": {"angles_deg": [90.0, 90.0, 99.0], "volume_per_cation_site_A3": 35.01, "density_g_per_cm3": 5.707, "by_element": {"Ca": {"coordination": 6.7, "bond_A": 2.289, "bader_charge_e": 1.57, "mean_born_charge_e": 2.58, "shift_against_O_pm_per_MV_per_cm": 0.48}, "Zr": {"coordination": 6.6, "bond_A": 2.139, "bader_charge_e": 2.68, "mean_born_charge_e": 5.35, "shift_against_O_pm_per_MV_per_cm": 0.62}, "Mo": {"coordination": 6.0, "bond_A": 1.959, "bader_charge_e": 2.85, "mean_born_charge_e": 6.58, "shift_against_O_pm_per_MV_per_cm": 0.78}, "O": {"coordination": 3.3, "bond_A": 2.126, "bader_charge_e": -1.31, "mean_born_charge_e": -2.63}}, "largest_shear_stress_that_the_held_shape_leaves_GPa": 1.0, "effective_polar_frequency_per_cm": 333, "ions'_part_of_the_permittivity_33": {"linear": 18.0, "between fields of ±1 MV/cm": 18.0}}}}, "changes": {"from": "ZrO2, stress-free", "the polar phase's mean static permittivity": {"r²SCAN+rVV10": 3.2, "r²SCAN": 4.3, "PBEsol": 3.1, "LDA": 2.4, "HSE06": 5.1, "methods_agree_on_the_sign": "yes"}, "the polar phase's e33, in C/m²": {"r²SCAN+rVV10": -0.45, "r²SCAN": -0.82, "PBEsol": -0.33, "LDA": -0.19, "HSE06": -0.84, "methods_agree_on_the_sign": "yes"}, "the polar phase's d33 with its plane clamped, in pm/V": {"r²SCAN+rVV10": -1.76, "r²SCAN": -2.95, "PBEsol": -1.41, "LDA": -0.97, "HSE06": -2.92, "methods_agree_on_the_sign": "yes"}, "the tetragonal phase's mean static permittivity": {"r²SCAN+rVV10": -11.6, "r²SCAN": -18.4, "PBEsol": -11.6, "LDA": -1.4, "HSE06": -15.9, "methods_agree_on_the_sign": "yes"}, "the monoclinic phase's mean static permittivity": {"r²SCAN+rVV10": 1.8, "r²SCAN": 2.1, "PBEsol": 2.0, "LDA": 1.6, "HSE06": 2.5, "methods_agree_on_the_sign": "yes"}}, "r²SCAN+rVV10_structure_of_the_polar_phase": {"cell_A": [[10.55, 0.0, 0.0], [0.0, 10.135, 0.0], [0.0, 0.0, 10.187]], "fractional_positions": {"Ca": "0.9871 0.9912 0.9969; 0.4852 0.4975 0.5000", "Zr": "0.9829 0.9905 0.5009; 0.0157 0.7577 0.7491; 0.0128 0.7608 0.2508; 0.9886 0.4927 0.9978; 0.9864 0.4914 0.4998; 0.0163 0.2545 0.7449; 0.0193 0.2576 0.2478; 0.7659 0.9889 0.7551; 0.7671 0.9919 0.2499; 0.7383 0.7627 0.0080; 0.7315 0.7615 0.5034; 0.7673 0.4956 0.2457; 0.7315 0.2545 0.0044; 0.7386 0.2545 0.4966; 0.4852 0.9911 0.9979; 0.4868 0.9943 0.5059; 0.5090 0.7579 0.7446; 0.5145 0.7613 0.2502; 0.4858 0.4934 0.0016; 0.5120 0.2586 0.7509; 0.2622 0.9883 0.7510; 0.2588 0.9905 0.2432; 0.2336 0.7555 0.9974; 0.2339 0.7584 0.4974; 0.2665 0.4881 0.7502; 0.2673 0.4942 0.2514; 0.2308 0.2544 0.0006; 0.2374 0.2593 0.5016", "Mo": "0.7669 0.4876 0.7498; 0.5144 0.2634 0.2548", "O": "0.8617 0.8412 0.8686; 0.8806 0.8555 0.6245; 0.8659 0.8592 0.3773; 0.8720 0.8467 0.1326; 0.9292 0.5764 0.8066; 0.8106 0.5843 0.5857; 0.9300 0.5935 0.3243; 0.8168 0.5872 0.0668; 0.8509 0.3621 0.8648; 0.8868 0.3560 0.6225; 0.8611 0.3619 0.3727; 0.8883 0.3575 0.1189; 0.9235 0.0960 0.8061; 0.8127 0.0895 0.5676; 0.9282 0.0975 0.3267; 0.8086 0.0958 0.0795; 0.6160 0.8772 0.8749; 0.6316 0.9066 0.6263; 0.6159 0.8967 0.3762; 0.6308 0.8998 0.1242; 0.6909 0.6309 0.8143; 0.5722 0.6771 0.5763; 0.6808 0.6557 0.3262; 0.5718 0.6589 0.0711; 0.6166 0.3958 0.8719; 0.6540 0.3923 0.6349; 0.6081 0.3797 0.3625; 0.6326 0.3909 0.1267; 0.6717 0.1484 0.8366; 0.5663 0.1677 0.5695; 0.6755 0.1634 0.3142; 0.5577 0.1662 0.0860; 0.3656 0.8565 0.8746; 0.3835 0.8599 0.6251; 0.3656 0.8703 0.3732; 0.3872 0.8555 0.1219; 0.4353 0.5920 0.8240; 0.3090 0.6020 0.5846; 0.4252 0.6001 0.3079; 0.3164 0.5845 0.0660; 0.3674 0.3569 0.8813; 0.3769 0.3478 0.6315; 0.3693 0.3468 0.3657; 0.3957 0.3507 0.1326; 0.4315 0.0897 0.8189; 0.3181 0.0890 0.5662; 0.4426 0.1117 0.3128; 0.3180 0.0862 0.0665; 0.1235 0.8834 0.8666; 0.1320 0.8923 0.6219; 0.1119 0.8965 0.3728; 0.1408 0.8816 0.1288; 0.1724 0.6457 0.8278; 0.0599 0.6625 0.5667; 0.1797 0.6584 0.3233; 0.0623 0.6584 0.0708; 0.1105 0.3847 0.8751; 0.1335 0.3963 0.6238; 0.1175 0.3937 0.3753; 0.1392 0.3999 0.1233; 0.1809 0.1552 0.8224; 0.0693 0.1594 0.5693; 0.1869 0.1571 0.3230; 0.0765 0.1655 0.0833"}}, "notes_on_the_results": {"doubts": ["The polar phase's softest strain has a modulus of 74 GPa in r²SCAN+rVV10, 61 GPa in r²SCAN, 71 GPa in PBEsol, 79 GPa in LDA and 47 GPa in HSE06, so the constants d that involve it are uncertain.", "In r²SCAN, PBEsol and HSE06 the tetragonal cell has distorted with the cell's own period, and only 71 to 79% of the Hf and Zr that could have eight bonds keep them. That can halve its permittivity. The other methods are in a less distorted form."]}, "run_times": ["one phase's search with PET-MAD, and its r²SCAN+rVV10 relaxations in our DFT code, 6 runs (96 atoms): 270 to 663 s each on 8 vCPUs (AMD EPYC, Intel Xeon).", "r²SCAN+rVV10 relaxations and responses to fields and strains, for 3 phases, in our DFT code (96 atoms): 6,970 s on 16 vCPUs (Intel Xeon Platinum 8259CL).", "the phases relaxed again in r²SCAN, in our DFT code, with steps from PET-MAD (96 atoms): 430 s on 8 vCPUs (Intel Xeon).", "r²SCAN relaxations and responses to fields and strains, for 3 phases, in our DFT code (96 atoms): 2,318 s on 16 vCPUs (Intel Xeon).", "the phases relaxed again in PBEsol, in our DFT code, with steps from PET-MAD (96 atoms): 197 s on 8 vCPUs (Intel Xeon).", "PBEsol relaxations and responses to fields and strains, for 3 phases, in our DFT code (96 atoms): 940 s on 16 vCPUs (AMD EPYC).", "the phases relaxed again in LDA, in our DFT code, with steps from PET-MAD (96 atoms): 251 s on 8 vCPUs (Intel Xeon).", "LDA relaxations and responses to fields and strains, for 3 phases, in our DFT code (96 atoms): 1,859 s on 16 vCPUs (Intel Xeon).", "HSE06 relaxations and responses to fields and strains, for 3 phases, in our DFT code (96 atoms): 415 s on one H100."]}